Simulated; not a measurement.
{"formula": "Mn2OF3", "space_group": "Cmcm", "property": "Bader charges", "method": {"name": "r²SCAN+U (U = 1.7 eV on Mn), with Bader's analysis of the density", "program": "our DFT code", "known_error": "In our tests on over 100 crystals, our DFT code's and VASP's mean charges of an element differed by 0.01 e in the median, and by about 0.3 e at most, in perchlorates, where our DFT code's match a calculation with all the electrons."}, "notes": ["Sites are numbered by element in the order of the structure's list, and are given only where an element's atoms differ by 0.05 e or more.", "A Bader charge is not an oxidation state: in a salt it's usually smaller, and in an alloy it also counts how the atoms share the space.", "Our own script averages the atoms' charges, and gives any maximum of the density on a bond between two like atoms of a non-metal or metalloid to those atoms.", "The remaining notes are on the crystal's structure and ground state.", "In our tests on five chlorides and bromides, the gap in r²SCAN with a U was up to 1.5 eV too narrow. We have tested no fluoride, whose gap may be several eV too narrow.", "r²SCAN+U can choose the wrong magnetic order, or give one to a crystal that really has none."], "caution": "The crystal's structure or ground state is in some doubt; see the notes after the results.", "values": {"mean_charges_e": {"Mn": 1.79, "O": -1.17, "F": -0.8}, "charges_of_unlike_sites_e": {"Mn1": 1.89, "Mn2": 1.88, "Mn3": 1.7}, "mean_basin_volumes_Å3": {"Mn": 8.9, "O": 14.2, "F": 13.4}}, "structure": {"cell": {"a": 7.009, "b": 6.683, "c": 12.338}, "sites": [["Mn", "4a", 0, 0, 0], ["Mn", "4c", 0, 0.0119, 0.25], ["Mn", "8f", 0, 0.4596, 0.6249], ["O", "8f", 0, 0.1627, 0.6262], ["F", "8e", 0.2928, 0, 0], ["F", "8f", 0, 0.2183, 0.1298], ["F", "8g", 0.1972, 0.5276, 0.25]], "relaxed_in": "r²SCAN+U (U = 1.7 eV on Mn)", "starting_structure": "a calculated one from the Materials Project"}, "ground_state": {"method": "r²SCAN+U", "program": "our DFT code", "energy_above_hull_meV_per_atom": 50, "magnetic_order": "antiferromagnetic"}, "notes_on_the_results": {"notes": ["The remaining notes are on the crystal's structure and ground state.", "Another structure of this formula, one from the Materials Project in space group Imma, lies 19 meV per atom below the crystal."]}, "run_times": {"this_property": ["Our DFT code, r²SCAN+U single point with Bader charges (48 atoms, 64 k-points, spin-polarised): 1.9 min on 16 vCPUs (Intel Xeon)."]}}